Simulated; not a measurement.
{"property": "hyperfine couplings of a paramagnetic defect, as ESR and ENDOR would see them", "host": "wurtzite GaN", "formula": "GaN", "defect": "Li on a site of Ga next to P on a site of N", "symbol": "Li_Ga–P_N", "charge": 1, "spin_S": "1/2", "method": "Every coupling is calculated by DFT, and not measured, in the plane-wave PAW program VASP 6.6.1 (a patched build), with the tensors as in Szász, Hornos, Marsman and Gali (Phys. Rev. B 88, 075202). Each is under its method's name: the screened hybrid HSE06; DD-PBE0, an unscreened hybrid with a share of 1/ε∞ = 0.184 of exact exchange (with ε∞ from r²SCAN in our DFT code); the meta-GGA r²SCAN; or the GGA PBEsol. With less exact exchange a trapped carrier tends to spread further. The cell has 156 sites, on r²SCAN's lattice from our DFT code, with the Γ point alone, a cutoff of 435 eV and the PAW files Ga_d_GW, Li_sv_GW, N and P_GW. The starting structure and the spin came from an earlier search over sites, shapes and spins, in r²SCAN and HSE06 in our DFT code. HSE06 relaxed it at that spin, aiming at forces under 0.05 eV/Å. Each method was then made self-consistent at that one structure and spin, from HSE06's orbitals. To show the one k-point's error, which is probably smaller in the hybrids, PBEsol was also run on a 2×2×2 Monkhorst–Pack mesh. The contact term includes VASP's perturbative term for the core's polarisation at N, which VASP finds with a GGA's potential in every method. It leaves out the frozen core's polarisation at Ga and P. The calculation is scalar-relativistic, with no spin–orbit coupling, and so has no g shift and no orbital term. It has no vibrations either. Nuclear spins, moments and abundances are from EasySpin's table, after Stone (IAEA INDC(NDS)-0658 and 0650).", "lab_check": "For nuclei other than transition-metal guests' own, the method passed its check against 73 measured couplings of 45 centres: HSE06's median error in a coupling's size was 7%, with 65 within 30%. DD-PBE0's was 7%, r²SCAN's 10% and PBEsol's 19%. HSE06's median error in 16 measured quadrupole couplings' sizes was 8%, and 58 of 71 centres had the point group of their source's model. Signs weren't checked, and many of the measured values were read from abstracts or from others' tables. Another 8 measured centres have no finished calculation.", "known_error": "In tests in HSE06 on a few centres, the largest coupling of the atom with the most spin changed by up to 7% in a cell twice as large (5 centres, in SiC, AlN, Si₃N₄ and HfO₂), by up to 3% with a higher cutoff and finer grids (9 centres), and by under 1% when relaxed further (10). In the first two of those tests, weaker couplings changed by up to 11% and 6%. All of those were at the Γ point. For five more centres in smaller cells of InGaZnO₄, In₂O₃ and ZnO, three of them at a mean-value point, the higher cutoff and finer grids changed none by over 4%. In narrower gaps the spin reaches further, and the errors are larger: for Se⁺ in Si, in PBEsol, 512 sites on a mesh changed the nearest Si's coupling by about 20%, and a weaker one by over a factor of two. Each PAW file was tested on a few small radicals or free ions, against all-electron X2C in PySCF in the same functional, with the coupling's operator by our own code. Each isotope below has VASP's error in a for the worst test with s-like spin, and for the worst with pure p or d spin, whose a comes from polarisation alone, where there was such a test. Those errors are percentages of the all-electron HSE06 value, and a positive one lies on the side away from zero. With p or d spin, much of r²SCAN's and PBEsol's difference from HSE06 in a is this error in the core's treatment, so b and the atoms' spins compare the functionals more fairly. The field gradients weren't tested in that way. Quadrupole couplings of B, Zn, Ga, Ge and In may be somewhat off. Searching 61 defects again, with three times the random moves, found a lower state at 7 of their 183 stable charges (4%).", "definitions": "Couplings are for H = S·A·I, with the state's whole spin S, and include the sign of the isotope's magnetic moment. The isotropic part a is the contact term. The axial part b is half of the dipolar principal value of largest size, so an axial tensor has a + 2b along its axis and a − b across it. At g = 2, 28.0 MHz splits a line by 1 mT. Vzz is the electric field gradient's principal value of largest size, and η is |Vxx − Vyy|/|Vzz|. In the methods other than HSE06, b and Vzz are from the principal values whose axes lie nearest to HSE06's. An atom's spin is the net spin, in electrons, of all the space that is nearer to it than to any other atom, so a vacancy's is shared among its neighbours. The parts by angular momentum are those within its PAW sphere, which misses much of a diffuse orbital and can take in some of a neighbour's. Places are in Å from the defect's middle. They and the axes are in the Cartesian frame of the primitive cell below. A small v is a vacancy.", "notes": ["In the search this charge was never the lowest, at any Fermi level in the gap, so it would be seen only out of equilibrium, as after light or irradiation.", "The quadrupole coupling of Li may be somewhat too large. "], "structure_in_HSE06": {"in_words": "One P lies 0.89 Å from a 4-fold site of N, with 1 N at 1.75 Å, 1 Li at 2.28 Å and 2 Ga at 2.32 to 2.33 Å. One Li lies 0.99 Å from a 4-fold site of Ga, with 3 N at 1.88 to 2.00 Å, 1 P at 2.28 Å and 3 Ga at 2.49 to 2.72 Å. Those two atoms are 2.28 Å apart. Of the host's other atoms, these have drawn apart: N–Ga from 1.95 to 2.70 Å.", "atoms_as_element_x_y_z_spin": ["P 0.70 -0.73 -0.52 0.47", "Li -0.70 0.73 0.52 0.02", "N -1.04 -0.86 -0.64 0.06", "N -0.01 0.18 2.18 0.08", "N -0.03 2.13 -0.59 0.08", "Ga 1.53 -2.77 0.22 0.03", "Ga 1.52 -0.69 -2.71 0.03", "Ga -1.58 3.02 0.07 0.00", "Ga 0.02 2.01 2.73 0.00", "Ga -3.35 0.28 0.16 0.01"]}, "spin_on_all_atoms_by_element": {"HSE06": {"Ga": 0.12, "Li": 0.02, "N": 0.39, "P": 0.47}, "DD-PBE0": {"Ga": 0.12, "Li": 0.02, "N": 0.4, "P": 0.45}, "r²SCAN": {"Ga": 0.12, "Li": 0.02, "N": 0.43, "P": 0.44}, "PBEsol": {"Ga": 0.14, "Li": 0.02, "N": 0.45, "P": 0.39}, "PBEsol on the mesh": {"Ga": 0.14, "Li": 0.02, "N": 0.44, "P": 0.39}}, "isotopes": {"³¹P": {"I": "1/2", "γ/2π_MHz/T": 17.251, "natural_abundance_percent": 100.0, "tests_on_radicals": {"with s-like spin": {"all_electron_a_in_HSE06_MHz": 1159, "VASP's_error_percent": {"HSE06": 2, "r²SCAN": -4, "PBEsol": 3}}, "with pure p spin": {"all_electron_a_in_HSE06_MHz": 131, "VASP's_error_percent": {"HSE06": 14, "r²SCAN": -21, "PBEsol": 31}}, "VASP's_error_in_b_in_HSE06_percent": -1}}, "⁷Li": {"I": "3/2", "γ/2π_MHz/T": 16.548, "Q_barn": -0.04, "natural_abundance_percent": 92.41, "tests_on_radicals": {"with s-like spin": {"all_electron_a_in_HSE06_MHz": 385, "VASP's_error_percent": {"HSE06": -5, "r²SCAN": -7, "PBEsol": -4}}}}, "⁶⁹Ga": {"I": "3/2", "γ/2π_MHz/T": 10.248, "Q_barn": 0.171, "natural_abundance_percent": 60.108, "tests_on_radicals": {"with s-like spin": {"all_electron_a_in_HSE06_MHz": 1783, "VASP's_error_percent": {"HSE06": -1, "r²SCAN": -3, "PBEsol": 0}}, "with pure p spin": {"all_electron_a_in_HSE06_MHz": -310, "VASP's_error_percent": {"HSE06": 22, "r²SCAN": 31, "PBEsol": 5}}, "VASP's_error_in_b_in_HSE06_percent": -2}}, "¹⁴N": {"I": "1", "γ/2π_MHz/T": 3.078, "Q_barn": 0.02044, "natural_abundance_percent": 99.632, "tests_on_radicals": {"with s-like spin": {"all_electron_a_in_HSE06_MHz": 127, "VASP's_error_percent": {"HSE06": 2, "r²SCAN": 13, "PBEsol": 5}}, "with pure p spin": {"all_electron_a_in_HSE06_MHz": 26.2, "VASP's_error_percent": {"HSE06": 6, "r²SCAN": 67, "PBEsol": 22}}, "VASP's_error_in_b_in_HSE06_percent": 3}}}, "about_the_shells": "No symmetry was imposed on the runs. The approximate point group has those of the crystal's operations that keep the nearby atoms within 0.07 Å (0.2 Å in a flexible network, if its bonds match), and the main spins and their couplings within 15%, in HSE06 or on a mesh if one was run. Spins and tensors are averaged over it, since the supercell and its k-point often have less symmetry than the defect. Where they split like nuclei by more than that, the group found is too low. A shell is the nuclei of one element that lie about as far from the defect's middle and whose principal values match within about 5% of the largest, by symmetry or by chance. Its values are their mean, and its place, neighbours and axis are those of one of them. Only the defect's own atoms, those with the most spin and the most strongly coupled are given, and none that lies nearly as close to the defect's image in the next cell. The values are for one frozen structure, whose spin can be gathered on fewer atoms than ESR finds. A real centre that hops or tunnels between like distortions shows their average, and one on another of the host's sites may differ.", "approximate_point_group": "C1", "shells": [{"nucleus": "³¹P", "count": 1, "role": "the defect's own and the one with the most spin in HSE06", "place_Å": "0.70 -0.73 -0.52", "neighbours": "1 N at 1.75 Å, 1 Li at 2.28 Å and 2 Ga at 2.32 to 2.33 Å", "spin_on_each_atom": {"HSE06": 0.47, "DD-PBE0": 0.454, "r²SCAN": 0.436, "PBEsol": 0.388, "PBEsol on the mesh": 0.39}, "spin_in_its_sphere_in_HSE06": {"s": 0.019, "p": 0.276, "d": 0.006}, "isotropic_a_MHz": {"HSE06": 299, "DD-PBE0": 270, "r²SCAN": 342, "PBEsol": 220, "PBEsol on the mesh": 224}, "axial_b_MHz": {"HSE06": 189, "DD-PBE0": 183, "r²SCAN": 175, "PBEsol": 155, "PBEsol on the mesh": 155}, "principal_values_in_HSE06_MHz": [678, 111, 109], "axis_of_b_in_HSE06": "0.06 0.82 0.57"}, {"nucleus": "⁷Li", "count": 1, "role": "the defect's own", "place_Å": "-0.70 0.73 0.52", "from_the_nearest_atom_with_the_most_spin_Å": 2.28, "neighbours": "3 N at 1.88 to 2.00 Å, 1 P at 2.28 Å and 3 Ga at 2.49 to 2.72 Å", "spin_on_each_atom": {"HSE06": 0.019, "DD-PBE0": 0.019, "r²SCAN": 0.018, "PBEsol": 0.021, "PBEsol on the mesh": 0.021}, "spin_in_its_sphere_in_HSE06": {"s": 0.001, "p": -0.001}, "isotropic_a_MHz": {"HSE06": 6.96, "DD-PBE0": 8.63, "PBEsol": 13.9, "PBEsol on the mesh": 14.1}, "axial_b_MHz": {"HSE06": 1.16, "DD-PBE0": 1.08, "r²SCAN": 1.01, "PBEsol": 0.83, "PBEsol on the mesh": 0.83}, "principal_values_in_HSE06_MHz": [9.28, 5.97, 5.63], "axis_of_b_in_HSE06": "0.80 -0.49 -0.36", "quadrupole_coupling_eQVzz/h_MHz": {"HSE06": -0.42, "DD-PBE0": -0.41, "r²SCAN": -0.41, "PBEsol": -0.39, "PBEsol on the mesh": -0.39}, "η_in_HSE06": 0.88}, {"nucleus": "⁶⁹Ga", "count": 2, "place_Å": "1.52 -0.69 -2.71", "from_the_nearest_atom_with_the_most_spin_Å": 2.33, "neighbours": "3 N at 1.92 to 1.95 Å and 1 P at 2.33 Å", "spin_on_each_atom": {"HSE06": 0.031, "DD-PBE0": 0.03, "r²SCAN": 0.027, "PBEsol": 0.029, "PBEsol on the mesh": 0.03}, "spin_in_its_sphere_in_HSE06": {"s": 0.001, "p": 0.013, "d": 0.007}, "isotropic_a_MHz": {"HSE06": 9.06, "DD-PBE0": 9.13, "r²SCAN": 1.72, "PBEsol": 17.4, "PBEsol on the mesh": 22.5}, "axial_b_MHz": {"HSE06": 11.7, "DD-PBE0": 11.5, "r²SCAN": 10.6, "PBEsol": 10.2, "PBEsol on the mesh": 10.4}, "principal_values_in_HSE06_MHz": [32.5, -3.04, -2.28], "axis_of_b_in_HSE06": "-0.24 -0.12 0.96", "quadrupole_coupling_eQVzz/h_MHz": {"HSE06": 25.1, "DD-PBE0": 24.6, "r²SCAN": 23.3, "PBEsol": 22.8, "PBEsol on the mesh": 22.9}, "η_in_HSE06": 0.33}, {"nucleus": "⁶⁹Ga", "count": 1, "caution": "Some of these results are doubtful; see the notes after them.", "place_Å": "-1.53 -2.64 0.11", "from_the_nearest_atom_with_the_most_spin_Å": 3.01, "neighbours": "4 N at 1.93 to 1.99 Å", "spin_on_each_atom": {"HSE06": 0.004, "DD-PBE0": 0.004, "r²SCAN": 0.004, "PBEsol": 0.004, "PBEsol on the mesh": 0.004}, "spin_in_its_sphere_in_HSE06": {"s": 0.001, "p": 0.002, "d": 0.001}, "isotropic_a_MHz": {"HSE06": 23.2, "DD-PBE0": 24.0, "r²SCAN": 23.7, "PBEsol": 26.1, "PBEsol on the mesh": 15.8}, "axial_b_MHz": {"HSE06": 2.09, "DD-PBE0": 2.09, "r²SCAN": 2.02, "PBEsol": 1.97, "PBEsol on the mesh": 1.98}, "principal_values_in_HSE06_MHz": [27.3, 21.5, 20.7], "axis_of_b_in_HSE06": "0.34 0.71 -0.62", "quadrupole_coupling_eQVzz/h_MHz": {"HSE06": 16.9, "DD-PBE0": 16.6, "r²SCAN": 16.0, "PBEsol": 15.5, "PBEsol on the mesh": 15.6}, "η_in_HSE06": 0.49, "notes_on_the_results": {"caution": ["Between the one k-point and the mesh, PBEsol differs by over a third in this shell's largest hyperfine coupling, so every method is rough there."]}}, {"nucleus": "¹⁴N", "count": 2, "place_Å": "-0.01 0.18 2.18", "from_the_nearest_atom_with_the_most_spin_Å": 2.94, "neighbours": "1 Li at 1.88 Å and 3 Ga at 1.89 to 1.91 Å", "spin_on_each_atom": {"HSE06": 0.08, "DD-PBE0": 0.083, "r²SCAN": 0.09, "PBEsol": 0.092, "PBEsol on the mesh": 0.09}, "spin_in_its_sphere_in_HSE06": {"s": 0.005, "p": 0.057}, "isotropic_a_MHz": {"HSE06": 12.7, "DD-PBE0": 12.2, "r²SCAN": 14.6, "PBEsol": 10.7, "PBEsol on the mesh": 10.5}, "core's_part_of_a_in_HSE06_MHz": -3.98, "axial_b_MHz": {"HSE06": 4.14, "DD-PBE0": 4.25, "r²SCAN": 4.59, "PBEsol": 4.44, "PBEsol on the mesh": 4.37}, "principal_values_in_HSE06_MHz": [21.0, 8.6, 8.55], "axis_of_b_in_HSE06": "-0.33 0.15 0.93", "quadrupole_coupling_eQVzz/h_MHz": {"HSE06": -1.72, "DD-PBE0": -1.7, "r²SCAN": -1.66, "PBEsol": -1.55, "PBEsol on the mesh": -1.57}, "η_in_HSE06": 0.14}, {"nucleus": "⁶⁹Ga", "count": 1, "place_Å": "-1.53 -0.74 -2.57", "from_the_nearest_atom_with_the_most_spin_Å": 3.03, "neighbours": "4 N at 1.92 to 2.00 Å", "spin_on_each_atom": {"HSE06": 0.002, "DD-PBE0": 0.002, "r²SCAN": 0.002, "PBEsol": 0.003, "PBEsol on the mesh": 0.003}, "spin_in_its_sphere_in_HSE06": {"s": 0.001, "p": 0.001, "d": 0.001}, "isotropic_a_MHz": {"HSE06": 11.2, "DD-PBE0": 11.7, "r²SCAN": 11.1, "PBEsol": 12.5, "PBEsol on the mesh": 11.0}, "axial_b_MHz": {"HSE06": 1.25, "DD-PBE0": 1.28, "r²SCAN": 1.15, "PBEsol": 1.2, "PBEsol on the mesh": 1.23}, "principal_values_in_HSE06_MHz": [13.7, 10.1, 9.8], "axis_of_b_in_HSE06": "0.21 -0.07 0.98", "quadrupole_coupling_eQVzz/h_MHz": {"HSE06": 21.4, "DD-PBE0": 21.2, "r²SCAN": 20.7, "PBEsol": 20.1, "PBEsol on the mesh": 20.3}, "η_in_HSE06": 0.37}, {"nucleus": "⁶⁹Ga", "count": 1, "place_Å": "3.34 0.33 0.20", "from_the_nearest_atom_with_the_most_spin_Å": 2.94, "neighbours": "3 N at 1.88 to 1.90 Å", "spin_on_each_atom": {"HSE06": 0.031, "DD-PBE0": 0.031, "r²SCAN": 0.032, "PBEsol": 0.036, "PBEsol on the mesh": 0.037}, "spin_in_its_sphere_in_HSE06": {"p": 0.009, "d": 0.003}, "isotropic_a_MHz": {"HSE06": -6.13, "DD-PBE0": -1.75, "r²SCAN": 8.48, "PBEsol": 25.0, "PBEsol on the mesh": 25.5}, "axial_b_MHz": {"HSE06": 7.11, "DD-PBE0": 7.44, "r²SCAN": 7.89, "PBEsol": 8.75, "PBEsol on the mesh": 9.07}, "principal_values_in_HSE06_MHz": [-13.3, -13.2, 8.1], "axis_of_b_in_HSE06": "0.85 0.45 0.28", "quadrupole_coupling_eQVzz/h_MHz": {"HSE06": 93.8, "DD-PBE0": 92.7, "r²SCAN": 89.7, "PBEsol": 87.2, "PBEsol on the mesh": 87.4}, "η_in_HSE06": 0.11}, {"nucleus": "¹⁴N", "count": 1, "place_Å": "-1.04 -0.86 -0.64", "from_the_nearest_atom_with_the_most_spin_Å": 1.75, "neighbours": "1 P at 1.75 Å, 2 Ga at 1.99 to 2.00 Å and 1 Li at 2.00 Å", "spin_on_each_atom": {"HSE06": 0.063, "DD-PBE0": 0.061, "r²SCAN": 0.058, "PBEsol": 0.053, "PBEsol on the mesh": 0.058}, "spin_in_its_sphere_in_HSE06": {"s": 0.001, "p": 0.04}, "isotropic_a_MHz": {"HSE06": 2.12, "DD-PBE0": 1.67, "r²SCAN": 3.58, "PBEsol": 0.62, "PBEsol on the mesh": 0.84}, "core's_part_of_a_in_HSE06_MHz": -3.13, "axial_b_MHz": {"HSE06": 3.62, "DD-PBE0": 3.49, "r²SCAN": 3.15, "PBEsol": 2.76, "PBEsol on the mesh": 3.03}, "principal_values_in_HSE06_MHz": [9.37, -1.72, -1.28], "axis_of_b_in_HSE06": "-0.08 0.77 0.63", "quadrupole_coupling_eQVzz/h_MHz": {"HSE06": 3.04, "DD-PBE0": 2.99, "r²SCAN": 3.05, "PBEsol": 2.73, "PBEsol on the mesh": 2.67}, "η_in_HSE06": 0.26}], "agreement_between_methods": {"about": "Each is against HSE06. The overlap is 1 − Σ|s − s′|/Σ(|s| + |s′|) over all atoms, and is 1 where their spins are the same. The counts and the mean are over the shells above that have a principal value of 5 MHz or more in HSE06, and the mean is of the changes' sizes, in the principal value whose axis lies nearest to that of HSE06's largest.", "DD-PBE0": {"overlap_of_the_atoms'_spins": 0.98, "shells_with_the_same_sign_of_a": "8 of 8", "same_strongest_shell": true, "mean_change_in_the_largest_principal_value_percent": 9}, "r²SCAN": {"overlap_of_the_atoms'_spins": 0.95, "shells_with_the_same_sign_of_a": "6 of 7", "same_strongest_shell": true, "mean_change_in_the_largest_principal_value_percent": 23}, "PBEsol": {"overlap_of_the_atoms'_spins": 0.91, "shells_with_the_same_sign_of_a": "7 of 8", "same_strongest_shell": true, "mean_change_in_the_largest_principal_value_percent": 49}}, "host_crystal": {"space_group": "P6_3mc", "primitive_cell_Å": ["3.1839 0.0000 0.0000", "-1.5920 2.7574 0.0000", "0.0000 0.0000 5.1846"], "supercell_matrix": [[3, -1, 1], [-2, -3, 2], [1, -2, -2]], "nearest_image_Å": 12.6}, "run_times": ["a rough start in PBEsol or PBEsol+U, an HSE06 relaxation, and the couplings in HSE06 and then in the three other methods, and in PBEsol on a mesh, in VASP (156 atoms): 5,859 s on 32 vCPUs (AMD EPYC)."]}